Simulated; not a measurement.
{"material": "amorphous Ge₄₅Sb₂₅Te₃₀", "nominal_atomic_percent": {"Ge": 45.0, "Sb": 25.0, "Te": 30.0}, "how_its_cells_were_made": "A learned potential (a NEP) cooled 6 melts of about 100 atoms (starting temperature 1200 K) at 0.7 K/ps, under 0.3 GPa, and another, PET-MAD, annealed them. VASP, in r²SCAN+rVV10 without spin, then relaxed each glass's atoms and volume at 0 K. The melts were cooled under a load, which was chosen to bring six trial glasses near their measured densities. So fast a quench leaves more disorder than a real glass has, and the composition may really crystallise or unmix.", "cell": "Number 2 of 6. One cell's values scatter about the glass's.", "atoms_in_the_cell": {"Ge": 46, "Sb": 26, "Te": 31}, "structure": {"method": "A learned potential's quench, last relaxed in r²SCAN+rVV10 by our DFT code.", "cubic_cell_side_angstrom": 14.615, "positions_angstrom": {"Ge": [[7.65, 2.31, 3.67], [1.36, 11.62, 13.69], [2.26, 4.94, 12.92], [6.17, 9.55, 1.22], [14.27, 4.95, 6.75], [13.14, 7.69, 3.12], [11.27, 0.46, 4.0], [9.98, 12.64, 7.42], [11.46, 11.38, 3.6], [0.1, 14.58, 1.72], [0.85, 2.91, 12.99], [3.52, 0.49, 14.27], [3.99, 8.38, 8.14], [1.99, 9.86, 5.64], [14.41, 10.78, 6.05], [13.28, 4.03, 12.86], [0.07, 14.0, 11.02], [1.46, 1.59, 0.4], [6.32, 10.94, 9.23], [14.0, 12.83, 0.18], [2.58, 8.31, 10.25], [13.31, 1.53, 3.09], [4.97, 2.83, 11.37], [3.64, 0.81, 11.84], [0.91, 10.2, 10.27], [9.31, 8.9, 13.72], [7.7, 9.18, 3.07], [7.18, 12.8, 3.18], [2.94, 11.04, 3.6], [1.39, 1.48, 11.07], [8.96, 11.1, 3.89], [10.25, 5.39, 14.08], [11.72, 4.55, 6.5], [3.99, 8.65, 12.26], [11.86, 13.11, 5.34], [6.39, 4.39, 4.07], [4.68, 4.55, 13.17], [5.39, 1.48, 0.9], [11.46, 3.27, 14.36], [9.4, 1.47, 5.25], [3.79, 9.4, 1.9], [13.94, 10.85, 8.48], [7.14, 7.85, 14.3], [1.81, 12.26, 11.31], [5.63, 5.66, 2.13], [4.6, 3.8, 0.93]], "Sb": [[9.48, 7.17, 3.04], [3.97, 7.31, 3.58], [5.74, 0.5, 3.38], [1.75, 13.54, 3.53], [2.83, 1.79, 4.29], [11.38, 7.65, 0.28], [2.18, 3.55, 2.04], [4.17, 13.25, 10.39], [6.08, 8.64, 5.11], [13.0, 3.95, 1.98], [10.9, 11.1, 11.03], [1.01, 6.39, 0.23], [14.52, 13.4, 5.75], [8.06, 5.72, 1.01], [1.82, 2.58, 8.65], [11.52, 9.85, 8.56], [12.46, 10.78, 1.09], [2.22, 9.05, 14.35], [5.94, 6.75, 12.17], [2.4, 7.27, 6.1], [5.79, 2.22, 7.78], [9.11, 2.33, 1.39], [12.08, 7.26, 9.68], [13.56, 6.79, 12.85], [10.14, 2.37, 11.98], [4.16, 4.18, 9.19]], "Te": [[1.29, 5.98, 10.68], [8.54, 12.44, 9.95], [0.1, 2.2, 5.24], [7.93, 6.09, 5.36], [9.15, 5.03, 11.75], [10.39, 2.44, 7.42], [13.07, 13.34, 9.07], [6.52, 8.26, 8.87], [5.27, 11.62, 4.74], [4.27, 4.16, 5.59], [5.48, 10.83, 11.91], [9.42, 8.63, 11.15], [3.3, 10.95, 7.69], [12.48, 3.07, 10.54], [8.67, 10.49, 6.4], [3.51, 12.67, 0.48], [3.51, 0.4, 7.81], [6.77, 12.04, 0.47], [10.24, 6.39, 7.72], [7.13, 1.77, 10.29], [12.3, 9.32, 5.14], [10.89, 4.33, 3.83], [10.13, 14.35, 1.79], [0.21, 5.93, 4.26], [8.0, 14.16, 6.3], [13.85, 9.94, 12.29], [0.19, 9.66, 2.26], [12.88, 14.27, 12.93], [9.46, 11.49, 14.17], [14.35, 7.44, 7.89], [7.47, 1.24, 13.97]]}}, "density": {"method": "The volume that VASP's r²SCAN+rVV10 gave after the learned potential's quench.", "known_error": "It was about 4% under the measured density in 32 chalcogenide glasses and films.", "g_per_cm3": 5.57}, "thermal_conductivity": {"method": "Calculated by the harmonic theory of Allen and Feldman, in r²SCAN+rVV10 without spin, by our plane-wave PAW DFT code. That relaxed the cell's atoms again at its volume, to 0.003 eV/Å, and found its force constants by perturbation theory, at 300 eV and Γ. They were interpolated to 4×4×4 wavevectors. The long-ranged forces of the Born charges are left out in this cell, where the filled and empty levels at that k-point, which may be a defect's, lie within 0.5 eV, and the levels there are smeared by 0.05 eV. A mode's diffusivity sums its couplings to the others by the heat flux, and we gave that sum's delta function a Gaussian's standard deviation of 0.34 meV, which is four spacings of the lower half of the modes. The modes have Bose–Einstein statistics, and the structure is frozen at every temperature. Anharmonicity, the long free paths of sound waves, any electrons' heat and a film's interfaces are left out.", "known_error": "It usually reads low, and it failed its check on changes. For about 35 chalcogenide glasses and films at room temperature, it gave a median of about 0.75 of the measured value, and 0.6 to 1.15 for eight in ten. Most bulk selenides read about 0.7, as did Ge₂Sb₂Te₅, the best-measured film, while one laboratory's films and two Te-rich glasses mostly read high. It followed the changes among bulk Ge–Ga–Se glasses, but among like tellurides it did worse than assuming none. Other temperatures are unchecked, and many such glasses soften or crystallise below 600 K.", "at_300_k_w_per_m_k": 0.165, "along_x_y_and_z_at_300_k_w_per_m_k": [0.178, 0.166, 0.152], "by_temperature_w_per_m_k": {"100 K": 0.152, "150 K": 0.16, "200 K": 0.163, "250 K": 0.164, "300 K": 0.165, "400 K": 0.166, "500 K": 0.166, "600 K": 0.167}}, "run_times": ["r²SCAN+rVV10 relaxation, perturbation theory and Allen–Feldman sums in our DFT code (103 atoms): 1,036 s on 16 vCPUs (AMD EPYC)."]}